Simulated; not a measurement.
{"formula": "NbRuZn4", "space_group": "F-43m", "property": "Mössbauer parameters", "of": {"nucleus": "99Ru"}, "method": {"name": "r²SCAN", "program": "dft", "known_error": "In our tests its isomer shifts missed 11 measured ones by 0.06 mm/s on average, of a range of 1.9."}, "notes": ["The parameters are for atoms at rest. Velocities are for the γ ray of 89.4 keV.", "The isomer shift is against Ru metal, from the density at the nucleus by a straight line that is fitted to the measured shifts of 11 sites. Four of those are complex ions, which we calculated in salts of our own choice."], "values": {"sites": {"Ru": {"isomer_shift_mm_per_s": -0.58, "quadrupole_coupling_mm_per_s": 0}}}, "structure": {"cell": {"a": 6.916}, "sites": [["Nb", "4a", 0, 0, 0], ["Ru", "4c", 0.25, 0.25, 0.25], ["Zn", "16e", 0.6249, 0.6249, 0.6249]], "relaxed_in": "r²SCAN", "starting_structure": "a calculated one from the Alexandria database"}, "ground_state": {"method": "r²SCAN", "program": "dft", "energy_above_hull_meV_per_atom": 72, "magnetic_order": "none"}, "notes_on_the_results": {"notes": ["By Löwdin's projections, Ru's d orbitals hold 7.67 electrons. These counts move charge from anions to cations, so they compare only between sites with like neighbours, and to about 0.03 electron."]}, "run_times": {"this_property": ["r²SCAN single point with electric field gradients, 2 runs (6 atoms): 13 s (13×13×13 k-mesh) and 20 s (17×17×17 k-mesh) on 4 vCPUs (Intel Xeon).", "r²SCAN single point (6 atoms, 10×10×10 k-mesh): 8 s on 4 vCPUs (AMD EPYC).", "Together these used 2.7 vCPU-minutes."]}}